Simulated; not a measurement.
{"formula": "SrMnS2", "space_group": "Cmcm", "property": "magnetocrystalline anisotropy and orbital moments", "method": {"name": "r²SCAN with spin–orbit coupling, in the projected form, by second variation", "program": "dft", "known_error": "On insulators with first-row d³ or high-spin d⁵ ions in our tests, it missed the measured anisotropy by up to 0.35 meV per magnetic atom. On eight of those in the DFT code, second variation missed by up to 0.13 meV, which was half of that crystal's measured value, and gave the wrong sign for one with a tiny anisotropy. r²SCAN has no unique form for spins that can tilt. On 60 random magnets with small cells, in the DFT code but with older PAW data and coarser k-meshes, the spin–orbit part in its multicollinear form, which we trust less, differed from the projected form's by a median of 21%, and had the other sign for 6. In the projected form, second variation came within 10% of self-consistent runs for 56 of the 58 of those that had both."}, "notes": ["The anisotropy is for 0 K, and includes the dipolar energy. We haven't tested the orbital moments against measurements.", "The remaining notes are on the crystal's structure and ground state.", "r²SCAN can choose the wrong magnetic order, or give one to a crystal that really has none."], "caution": "The crystal's structure or ground state is in some doubt; see the notes after the results.", "structure": {"cell": {"a": 3.976, "b": 13.455, "c": 6.965}, "sites": [["Sr", "4c", 0, 0.3839, 0.25], ["Mn", "4c", 0, 0.1199, 0.25], ["S", "4a", 0, 0, 0], ["S", "4c", 0, 0.7155, 0.25]], "relaxed_in": "r²SCAN", "starting_structure": "a calculated one from the Alexandria database"}, "values": {"anisotropy_constant_MJ_per_m3": 0.04, "anisotropy_energy_meV_per_magnetic_atom": 0.023, "easy_axis": "c", "hard_axis": "[1 0.03 0]", "direction_is_clear_of_the_known_error": false, "orbital_moments_μB": {"spins along c": {"Mn": 0.006}, "spins along [−0.38 1 0]": {"Mn": 0.006}}}, "ground_state": {"method": "r²SCAN", "program": "dft", "energy_above_hull_meV_per_atom": 32, "magnetic_order": "antiferromagnetic"}, "notes_on_the_results": {"notes": ["In the calculated order, spins are opposed in all of the Mn–Mn pairs at 3.98 Å and in all at 4.75 Å. The real crystal's pattern can be another.", "Spin–orbit coupling is added to the collinear state by second variation. In r²SCAN the spin moments within atomic spheres are Mn ±4.02 μB. Without spin–orbit coupling, and on a rough k-mesh, the gap is about 2.3 eV.", "The easiest direction comes out as c. Spins along [−0.38 1 0] cost 0.0234 meV per magnetic atom more, and along [1 0.03 0], the hardest, 0.0620. The barrier between the first two is K = 0.040 MJ/m³. K is less than semilocal functionals usually miss by in an insulator, so which direction is easier isn't settled. The order has less symmetry than the crystal, and this is for the domain whose spins are reversed by the shortest step along [1 −1 0] and kept by that along [110].", "In meV per magnetic atom, the energy along [−0.38 1 0] less that along c is made of +0.0220 from spin–orbit coupling in second variation and +0.0013 from the dipolar fields between the atoms (without a sample's shape). Half the change in each element's spin–orbit energy is Sr −0.0092, Mn +0.0249, S +0.0062. That splits what two elements cause together equally between them, and would add up to the first part if second order were exact.", "Orbital moments are means over a site's atoms, projected on orthogonalised (Löwdin) atomic orbitals, in second variation, and positive where parallel to the atom's spin.", "The dipolar part is summed over the spin density of the run without spin–orbit coupling. It leaves out each atom's field on itself, taking an atom to be all the points that lie nearest to it. With touching spheres as the atoms, it would be +0.0049 meV per magnetic atom, in place of +0.0013.", "In its projected form, r²SCAN sees the spin density only along the direction that is being tested, so a tilt of the spins away from that direction has no exchange field.", "The finest k-mesh has 192 points, with a smearing of 0.05 eV. The directions are compared by their free energies at that smearing. The PAW data and the cutoff, of 528 eV, are the defaults of the DFT code.", "The remaining notes are on the crystal's structure and ground state.", "Without a U, the gap in r²SCAN of a compound with moments on an open d shell can be several times too narrow."]}, "run_times": {"this_property": ["r²SCAN single point (16 atoms, 24 k-points, spin-polarised): 27 s on 4 vCPUs (Intel Xeon).", "NumPy and SciPy, dipolar sum over the spin density: 17 s on 4 vCPUs (Intel Xeon).", "r²SCAN single point with force-theorem magnetic anisotropy, continued from the converged state, 2 runs (16 atoms, 24 k-points, spin-polarised): 2.0 min and 6.2 min (192-point k-mesh for the non-self-consistent bands) on 4 vCPUs (Intel Xeon).", "Together these used 36 vCPU-minutes."]}}